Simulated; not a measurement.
{"formula": "K2O2", "space_group": "Cmce", "property": "effective masses", "method": {"name": "r²SCAN without spin–orbit coupling or phonons, as the bare bands' conductivity masses, averaged over each edge's carriers at 300 K", "program": "The DFT code and BoltzTraP2 26.3.1", "known_error": "We have no test on bands as narrow as its holes', whose masses depend strongly on the functional, and whose real carriers often hop as small polarons, while in our tests the electrons' masses of 12 semiconductors were 8% off HSE06's."}, "notes": ["A carrier's mass is the harmonic mean over directions.", "The distance to the next band is the least at one k-point, among the states within 0.1 eV of the edge.", "Coordinates of k are in the reciprocal axes of the conventional cell.", "The remaining notes are on the crystal's structure and ground state.", "The gap in r²SCAN is typically 20 to 30% too narrow, by our tests."], "values": {"electron_mass_mₑ": 1.1, "electron_masses_by_direction_mₑ": {"along a": 0.75, "along b": 1.2, "along c": 1.9}, "electron_density_of_states_mass_mₑ": 1.8, "effective_density_of_conduction_states_at_300_K_per_cm3": 6.2e+19, "conduction_bottom_at": "near k = (0, 0.31, 0)", "distance_to_the_next_conduction_band_eV": 1.0, "hole_mass_mₑ": 8.3, "hole_masses_by_direction_mₑ": {"along c": 6.4, "along b": 8.1, "along a": 12}, "hole_density_of_states_mass_mₑ": 9.3, "effective_density_of_valence_states_at_300_K_per_cm3": 7.1e+20, "valence_top_at": "zone-boundary point k = (0, 1, 0)", "distance_to_the_next_valence_band_eV": 0.0}, "structure": {"cell": {"a": 6.694, "b": 6.961, "c": 6.45}, "sites": [["K", "8e", 0.25, 0.159, 0.25], ["O", "8f", 0, 0.0874, 0.5687]], "relaxed_in": "r²SCAN", "starting_structure": "a measured one from the Crystallography Open Database"}, "ground_state": {"method": "r²SCAN", "program": "dft", "energy_above_hull_meV_per_atom": 0, "magnetic_order": "none"}, "run_times": {"this_property": ["r²SCAN single point with band energies (8 atoms, 72 k-points, bands at 75 k-points): 11 s on 4 vCPUs (AMD EPYC).", "r²SCAN single point with band energies, 4 runs (8 atoms, 72 k-points): from 4 s (bands at 320 k-points) to 10 s (bands at 252 k-points) on 16 vCPUs (AMD EPYC), summing to 31 s.", "BoltzTraP2, band interpolation and Boltzmann transport (8 atoms, 6 bands, 575 irreducible k-points): 7 s on 4 vCPUs (AMD EPYC).", "Together these used 9.5 vCPU-minutes."]}}